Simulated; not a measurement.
{"formula": "Ba2CaTeO6", "space_group": "Fm-3m", "property": "relaxed structure and formation energy", "method": {"name": "r²SCAN", "program": "dft", "known_error": "On oxides and halides in our tests, it missed measured formation enthalpies by 0.07 eV per atom and volumes by 1% on average. Its competing phases and elements may have used any of our builds. Put on one zero, their energies agreed within 0.13 meV per atom in nine of ten, but about one magnetic run in fifty ended in another state."}, "notes": ["A learned potential took the relaxation's first steps, and DFT finished it. No distortion of lower symmetry was looked for, except any that an order of spins or orbitals brings, so the crystal may be unstable against one.", "The values with spin–orbit coupling rest on a further run, with no atom moved. All the others leave it out.", "The hull is built from a list of measured and predicted phases of these elements, in the same method. Most of those were relaxed by a learned potential and then loosely by DFT, which in a few left the potential's cell as it was.", "The formation energy is relative to bcc Ba, fcc Ca, trigonal Te and O₂ molecules.", "Our list of phases has no other structure of this formula, so none was compared.", "The gap in r²SCAN is typically 20 to 30% too narrow, by our tests."], "values": {"formation_energy_eV_per_atom": -2.63, "energy_above_hull_meV_per_atom": 0, "cohesive_energy_eV_per_atom": 5.18, "band_gap_eV": 4.17, "gap_is_direct": true, "least_direct_gap_eV": 4.17, "density_g_per_cm3": 6.01, "volume_Å3_per_atom": 14.87, "magnetic_order": "none", "formation_energy_with_spin_orbit_eV_per_atom": -2.623, "band_gap_with_spin_orbit_eV": 4.18, "least_direct_gap_with_spin_orbit_eV": 4.18, "dimensions_of_bonding": 3, "is_polar": false, "nearest_neighbours_Å": {"Te–O": 1.93, "Ca–O": 2.27, "Ba–O": 2.98}, "neighbours": {"Ba": "12 O at 2.98 Å [BaO₁₂ cuboctahedron]", "Ca": "6 O at 2.27 Å [CaO₆ octahedron]", "Te": "6 O at 1.93 Å [TeO₆ octahedron]", "O": "1 Te at 1.93 Å, 1 Ca at 2.27 Å and 4 Ba at 2.98 Å"}, "shortest_distances_of_other_pairs_Å": {"Ba–Ca": 3.64}, "lowest_mixture_of_other_formulas": [{"formula": "Ba3TeO6", "space_group": "P-1", "share_of_atoms": 0.667, "formation_energy_eV_per_atom": -2.497, "structure_is_by_analogy": true}, {"formula": "Ca3TeO6", "space_group": "P2_1/c", "share_of_atoms": 0.333, "formation_energy_eV_per_atom": -2.618, "structure_is_from": "the Materials Project"}], "energy_above_that_mixture_meV_per_atom": -93}, "measured": ["The measured highest Raman-active phonon that isn't an LO mode is 748 cm⁻¹, by Raman scattering (Liegeois-Duyckaerts and Tarte, Spectrochimica Acta Part A, 1974).", "Measured: density 6.04 g/cm³ (perovskite-type, X-ray density)."], "structure": {"cell": {"a": 8.409}, "sites": [["Ba", "8c", 0.25, 0.25, 0.25], ["Ca", "4a", 0, 0, 0], ["Te", "4b", 0.5, 0.5, 0.5], ["O", "24e", 0.2705, 0, 0]], "relaxed_in": "r²SCAN", "before_relaxation": {"source": "a calculated one from the Materials Project", "space_group": "Fm-3m", "cell": {"a": 8.509}, "sites": [["Ba", "8c", 0.25, 0.25, 0.25], ["Ca", "4a", 0, 0, 0], ["Te", "4b", 0.5, 0.5, 0.5], ["O", "24e", 0.2701, 0, 0]]}}, "notes_on_the_results": {"notes": ["Through its 12 O, Ba shares faces with 6 Ba, 4 Ca and 4 Te, and corners with 12 Ba. Through its 6 O, Ca shares faces with 8 Ba, and corners with 6 Te. Through its 6 O, Te shares faces with 8 Ba, and corners with 6 Ca.", "The relaxed crystal is itself among the listed phases, one from the Materials Project, and the Materials Project or the COD lists a sample in its space group.", "No moments survive from a start with parallel spins.", "The band gap is direct, at Γ."]}, "run_times": {"relaxation_and_ground_state": ["r²SCAN single point, 3 runs (10 atoms): from 3 s (4×4×4 k-mesh, spin-polarised) to 6 s (7×7×7 k-mesh) on 4 vCPUs (Intel Xeon 6975P-C), summing to 12 s.", "r²SCAN relaxation (10 atoms, 4×4×4 k-mesh, 4 steps): 5 s on 4 vCPUs (AMD EPYC 9R45).", "r²SCAN single point with band energies, 2 runs (10 atoms, 4×4×4 k-mesh): 5 s (bands at 32 k-points) and 7 s (bands at 2 k-points) on 4 vCPUs.", "r²SCAN+SOC single point with band energies (10 atoms, 4×4×4 k-mesh, bands at 7 k-points): 10 s on 4 vCPUs (Intel Xeon 6975P-C).", "Together these used 2.6 vCPU-minutes."]}}